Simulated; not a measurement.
{"formula": "SrRh4As12", "space_group": "Im-3", "property": "orbital make-up of the electronic states", "method": {"name": "r²SCAN, with Löwdin's projections of the states", "program": "our DFT code", "known_error": "In our tests on 61 crystals, our DFT code and VASP agreed within 0.05 eV on a centre and 1 point on a share nine times in ten, but another choice of orbitals often changes a share by 10 to 60% of itself, and typically moves a centre by 0.1 eV, or by 0.3 for an early metal's d and 0.7 for a metal's p."}, "notes": ["Our DFT code projects the states on free atoms' orbitals, made orthogonal by Löwdin's method, and our own script averages over energy, so counts and shares are approximate.", "A shell's centre is the mean energy of the middle 80% of its filled states, over all its element's atoms, and its marks are the means around their 10% and 90% points. Its count includes its share of the bonds, so a formally empty shell has one too.", "Energies are from the Fermi level, and states are counted down to −12 eV, or −17 for As 4s and As 4p. A shell may have gaps between its marks, so its centre is a mean and needn't be a level. Weight in a distant band can pull a mark far out, and the centre too.", "Densities of states are of both spins, and are converged to about 5%, except beside narrow peaks and in dips. Those at the Fermi level are averaged over about 0.1 eV, so beside a steep edge they take in its tail.", "The rest of the states lies in shells that aren't named, such as most elements' outer s, or in no orbital, as between the atoms. Most metals' empty p shells aren't projected on, so their neighbours' counts and shares take in part of that weight.", "The empty d shell of Sr is projected on for the shares, and not for the counts.", "The d shell of Sr is wide enough to take in part of the neighbours' states, so its weight at the Fermi level can be too high."], "values": {"filled_shells": {"Rh 4d": {"electrons_per_atom": 8.2, "centre_eV": -3.88, "lower_mark_eV": -6.0, "upper_mark_eV": -2.4}, "As 4s": {"electrons_per_atom": 1.7, "centre_eV": -11.95, "lower_mark_eV": -14.5, "upper_mark_eV": -6.7}, "As 4p": {"electrons_per_atom": 3.4, "centre_eV": -4.49, "lower_mark_eV": -8.6, "upper_mark_eV": -2.0}}, "states_at_the_fermi_level_per_eV_per_atom": 0.54, "mean_states_per_eV_per_atom_in_ranges_from_the_fermi_level": {"−1.5 to 0 eV": 0.11, "−0.3 to 0 eV": 0.39, "0 to 0.3 eV": 0.58, "0 to 1.5 eV": 0.56}, "shares_at_the_fermi_level_percent": {"As 4p": 42, "Rh 4d": 32, "As 4s": 17, "Sr 4d": 3, "the rest": 6}, "states_at_the_fermi_level_per_eV_per_atom_of_its_element": {"Sr 4d": 0.26, "Rh 4d": 0.73, "As 4s": 0.13, "As 4p": 0.32}}, "structure": {"cell": {"a": 8.604}, "sites": [["Sr", "2a", 0, 0, 0], ["Rh", "8c", 0.25, 0.25, 0.25], ["As", "24g", 0, 0.1478, 0.3503]], "relaxed_in": "r²SCAN", "starting_structure": "a calculated one from the Alexandria database"}, "ground_state": {"method": "r²SCAN", "program": "our DFT code", "energy_above_hull_meV_per_atom": 47, "magnetic_order": "none"}, "notes_on_the_results": {"notes": ["Within 1.5 eV of the Fermi level the density of states, per eV and atom and averaged over about 0.1 eV, is highest (0.78) at +0.35 eV. Unaveraged, it is under 0.002, as in a gap or a very light band, from about −0.53 to −0.28 eV."]}, "run_times": {"this_property": ["Our DFT code, r²SCAN single point with density of states, 2 runs (17 atoms, 6×6×6 k-mesh, 11×11×11 k-mesh for the density of states): 22 to 32 s each on 16 vCPUs.", "Of these, the runs added for the analysis of the shells (methods run: r²SCAN) used 8.5 vCPU-minutes.", "Of these, the runs added for the analysis of the Fermi level (methods run: r²SCAN) used 5.9 vCPU-minutes.", "A calculation may also rest on runs that weren't added for it."]}}